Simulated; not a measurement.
{"formula": "AgZn2WO6", "space_group": "P1", "property": "lattice thermal conductivity", "of": {"temperature_K": 300}, "method": {"name": "the phonons' Boltzmann equation with three-phonon, four-phonon and isotope scattering but none by spins, and wave-like tunnelling between branches, on forces from r²SCAN", "program": "The DFT code, phono3py 4.13 and FourPhonon 1.3, with our own scripts for the force constants", "known_error": "In our test of r²SCAN near 300 K on 44 crystals that are bonded in three dimensions, it lay typically 13% above single crystals' measured values and 50% above polycrystals', and one in ten was off by a factor of 2. None of those was a metal or a magnet, or held hydrogen."}, "notes": ["The crystal is taken as perfectly ordered, and any mixing of its elements on one kind of site, as in a solid solution, would usually lower the conductivity, and greatly if their masses differ widely.", "The conductivity is a mean over directions, for the perfect lattice as it is at 0 K, whether or not that survives to this temperature.", "The force constants were fitted to the forces in 142 randomly displaced supercells, with Born charges found by perturbation theory with PBEsol+U, on the crystal as relaxed in that, with a U of 5 eV on Ag and 6.2 eV on W.", "The forces are those of the antiferromagnetic state that was calculated, at 0 K. Heat that the spins carry is left out, and so is their scattering of phonons. That scattering would lower the lattice's part, above all where the spins are disordered. In our test at 300 K, MnF₂, MnO and MnTe, and NiO and Fe₂O₃ with a U, came out at 0.7 to 1.4 times their measured conductivities, but Cr₂O₃ at 3.4 times.", "The strongest bonds set the cubic forces' share, which says little of a loosely held atom.", "The carriers' medians are weighted by the heat that each mode carries, and that of the free path needn't be the product of the other two. These medians follow whichever modes still carry the heat, so more scattering can raise them.", "The carriers' speed along a direction is only its part that way, and the figures that name no direction are of the mean.", "Branches are counted from the lowest at each wavevector.", "The phonons' mesh has 891 wavevectors, and a listed mode's share of the heat is that of all its equivalent wavevectors together. The modes nearest Γ also stand for the longer waves that the mesh misses, so their shares, and those of the lowest frequencies, depend on the mesh.", "Tunnelling between branches is in the conductivity, and is left out of the shares of the heat and of the medians.", "An element's sites are numbered in the order in which the structure lists them.", "The heat capacity and the diffusivity too are the vibrations' alone.", "Wavevectors q are in the reciprocal axes of the conventional cell.", "The values leave out spin–orbit coupling.", "The remaining notes are on the crystal's structure and ground state.", "r²SCAN can choose the wrong magnetic order, or give one to a crystal that really has none."], "caution": "The crystal's structure or ground state is in some doubt; see the notes after the results.", "structure": {"cell": {"a": 5.056, "b": 5.479, "c": 5.577, "alpha": 115.8, "beta": 115.7, "gamma": 89.36}, "sites": [["Ag", "1a", 0, 0, 0], ["Zn", "1a", 0.1709, 0.6865, 0.4522], ["Zn", "1a", 0.783, 0.1769, 0.4634], ["W", "1a", 0.4874, 0.4973, 0.9928], ["O", "1a", 0.1687, 0.2158, 0.8346], ["O", "1a", 0.2528, 0.7138, 0.8367], ["O", "1a", 0.4952, 0.6955, 0.369], ["O", "1a", 0.5648, 0.3355, 0.6704], ["O", "1a", 0.8174, 0.3347, 0.2106], ["O", "1a", 0.8599, 0.8263, 0.2116]], "relaxed_in": "r²SCAN", "starting_structure": "a calculated one from the Materials Project"}, "values": {"conductivity_W_per_m_K": 2.9, "conductivity_by_axis_W_per_m_K": {"a": 3.5, "b": 3.2, "c": 2.9}, "principal_conductivities_W_per_m_K": [1.8, 3.2, 3.6], "isotopically_pure_conductivity_W_per_m_K": 2.9, "conductivity_in_100_nm_grains_W_per_m_K": 2.3, "conductivity_by_axis_within_one_100_nm_grain_W_per_m_K": {"a": 2.6, "b": 2.6, "c": 2.3}, "frequency_below_which_heat_is_carried_in_100_nm_grains_cm-1": {"50%": 56, "90%": 205}, "percent_of_heat_by_the_lowest_three_branches_in_100_nm_grains": 64, "lattice_thermal_diffusivity_mm2_per_s": 1.1, "isochoric_heat_capacity_MJ_per_m3_K": 2.67, "heat_carriers": {"median_free_path_nm": 18, "median_speed_km_per_s": 2.2, "median_lifetime_ps": 7.5, "percent_of_heat_capacity_that_carries_half_the_heat": 0.95}, "heat_carriers_along_the_best_direction": {"median_speed_km_per_s": 1.8, "median_lifetime_ps": 8.1, "percent_of_heat_capacity_that_carries_half_the_heat": 0.44}, "heat_carriers_along_the_worst_direction": {"median_speed_km_per_s": 1.2, "median_lifetime_ps": 7.3, "percent_of_heat_capacity_that_carries_half_the_heat": 0.8}, "frequency_below_which_heat_is_carried_cm-1": {"50%": 48, "90%": 175}, "percent_of_heat_by_frequency_cm-1": {"0 to 50": 53, "50 to 100": 28, "100 to 150": 7, "150 to 200": 5, "200 to 250": 3, "250 to 300": 1, "over 300": 4}, "percent_of_heat_by_branch": {"1": 25, "2": 29, "3": 18, "4": 5, "5": 4, "6": 3, "7 to 30": 16}, "modes_that_carry_the_most_heat": [{"branch": 3, "at": "q = (1/11, 0, 0)", "equivalent_wavevectors": 2, "frequency_cm-1": 32, "speed_km_per_s": 5.2, "lifetime_ps": 21, "percent_of_heat": 3.0}, {"branch": 3, "at": "q = (0, 1/9, 0)", "equivalent_wavevectors": 2, "frequency_cm-1": 38, "speed_km_per_s": 5.1, "lifetime_ps": 15, "percent_of_heat": 2.2}, {"branch": 1, "at": "q = (1/11, 0, 0)", "equivalent_wavevectors": 2, "frequency_cm-1": 13, "speed_km_per_s": 3.0, "lifetime_ps": 48, "percent_of_heat": 2.1}, {"branch": 2, "at": "q = (1/11, 1/9, −1/9)", "equivalent_wavevectors": 2, "frequency_cm-1": 26, "speed_km_per_s": 2.7, "lifetime_ps": 51, "percent_of_heat": 1.9}, {"branch": 3, "at": "q = (0, 0, 1/9)", "equivalent_wavevectors": 2, "frequency_cm-1": 33, "speed_km_per_s": 5.1, "lifetime_ps": 14, "percent_of_heat": 1.9}, {"branch": 2, "at": "q = (0, 1/9, −1/9)", "equivalent_wavevectors": 2, "frequency_cm-1": 23, "speed_km_per_s": 2.7, "lifetime_ps": 44, "percent_of_heat": 1.8}, {"branch": 2, "at": "q = (1/11, 0, 0)", "equivalent_wavevectors": 2, "frequency_cm-1": 18, "speed_km_per_s": 2.6, "lifetime_ps": 44, "percent_of_heat": 1.6}, {"branch": 2, "at": "q = (1/11, −1/9, 0)", "equivalent_wavevectors": 2, "frequency_cm-1": 26, "speed_km_per_s": 2.7, "lifetime_ps": 40, "percent_of_heat": 1.5}], "heat_capacity_weighted_anharmonic_linewidth_percent_of_frequency": 3.8, "cubic_forces_at_classical_thermal_displacements_percent_of_harmonic": 17, "four_phonon_percent_of_heat_carrying_phonons_scattering": 12, "tunnelling_percent_of_conductivity": 13}, "ground_state": {"method": "r²SCAN", "program": "dft", "energy_above_hull_meV_per_atom": 92, "magnetic_order": "antiferromagnetic"}, "notes_on_the_results": {"notes": ["The direction of the lowest principal value lies 20° from the normal to a and b.", "The conductivity would be 13% higher without four-phonon scattering, and 1% lower in the relaxation-time approximation.", "Our own correction for the longest sound waves, which phono3py's mesh samples poorly, gives 12% of the conductivity.", "The grains' walls are taken to scatter every phonon. The conductivity in grains includes 0.39 W/(m K) of tunnelling, which was calculated again with the walls' scattering added to the modes' widths. The values by axis within one grain include tunnelling.", "Tunnelling isn't calculated again for the mean values without four-phonon scattering and with one isotope of each element, but is held at 0.38 W/(m K).", "By the fitted force constants, the lowest optical mode at Γ is 55 cm⁻¹, with 58% of its kinetic energy on Zn (37% on Zn1 and 21% on Zn2) and 32% on O (13% on O1); and the lowest mode of the waves that double the cell, at q = (0, 1/2, 0), is 50 cm⁻¹, with 41% of its kinetic energy on W, 37% on Zn (27% on Zn1) and 20% on O. A mode can be low because its atoms are heavy, so these shares needn't show which atom is held most loosely.", "A separate calculation of its harmonic spectrum, by frozen waves, found no imaginary mode at its own wavevectors.", "The remaining notes are on the crystal's structure and ground state.", "Without a U, the gap in r²SCAN of a compound with moments on an open d shell can be several times too narrow."]}, "run_times": {"this_property": ["Drawing of randomly displaced supercells: 5 s on 4 vCPUs (Intel Xeon).", "r²SCAN single point, 146 runs (spin-polarised): from 9 s (60 atoms, 2×2×2 k-mesh) to 2.2 min (100 atoms, 12 k-points) on 16 vCPUs, summing to 1.9 h.", "PBEsol+U single point, 4 runs (20 atoms, spin-polarised): from 26 s to 32 s (both of those: 48 k-points) on 4 vCPUs (Intel Xeon), summing to 1.9 min.", "PBEsol+U single point (20 atoms, 192 k-points, spin-polarised): 72 s on 16 vCPUs (Intel Xeon).", "PBEsol+U search for the lowest filling of the orbitals, 2 runs (20 atoms, 12 k-points, spin-polarised, light settings): 20 to 29 s each on 4 vCPUs (Intel Xeon).", "PBEsol+U relaxation, 3 runs (20 atoms, spin-polarised): from 43 s (90 k-points, 12 steps) to 68 s (168 k-points, 2 steps) on 16 vCPUs, summing to 2.8 min.", "PBEsol+U single point with band energies, 3 runs (20 atoms, 168 k-points, spin-polarised): from 18 s (bands at 15 k-points) to 2.8 min (bands at 285 k-points) on 16 vCPUs, summing to 3.4 min.", "PBEsol+U DFPT permittivity and Born charges with their ground state (20 atoms, 168 k-points, further k-points of its own for the field's response, spin-polarised): 7.2 min on 16 vCPUs (Intel Xeon).", "phono3py and FourPhonon, phonon Boltzmann transport with three-phonon scattering and randomly sampled four-phonon processes, after a fit of force constants to given forces (10 atoms, 891 three-phonon q-points): 14 min on 16 vCPUs (Intel Xeon).", "Together these used 38 vCPU-hours."]}}